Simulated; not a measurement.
{"property": "core-level binding energies and their shifts (XPS)", "surface": "Si(100)-(2×1), with one Cl on each dimer atom", "species": "TiI4 (titanium tetraiodide), after a reaction on the surface. It is split into ClI3Ti (with Cl from the slab, with no bond to the surface) and I (bonded to the surface's Si). Within the adsorbate 1 I–Ti bond opened. Within the slab 1 Si–Cl bond opened.", "structure_from": "r²SCAN+rVV10 in our DFT code relaxed it, after a search with a learned potential. That search was for the whole adsorbate and met this product on the way, so other products may lie lower, and the barrier to it wasn't calculated. In that functional it lies at -0.55 eV from the clean slab and the free adsorbate.", "series": ["Core levels of the products of the adsorption of compounds of Ti on Si(100)-(2×1), with one Cl on each dimer atom, changing the ligands", "Core levels of the products of the adsorption of the compounds MI4 on Si(100)-(2×1), with one Cl on each dimer atom, changing the central atom M", "Core levels of the products of the adsorption of TiI4 on Si(100), changing how the surface is ended"], "slab": "The slab was cut from the bulk crystal, with 7 atomic layers and an H-capped back. The lowest 2 layers and their H are held. Here its cell has 56 Si, 16 H, 8 Cl, Ti and 4 I in all, on 1.18 nm², which makes 0.85 of the added species per nm².", "definition": "A binding energy is the energy that takes one electron out of that atom's core shell, with the other electrons relaxed and the nuclei held, as in the main line of an X-ray photoelectron spectrum (XPS). It counts from the clean face's vacuum level, with the substrate's own lines held where they are on the clean face, as spectra are aligned in practice. A measured spectrum counts from the sample's Fermi level, and so lies several eV lower, so it's the distances between the lines here, the substrate's included, that compare with one. A shift is this line less the other, so that a positive one is a higher binding energy. Its initial-state part is the change in the depth of the shell's Kohn–Sham level without a hole, and its final-state part is the rest, which is negative where the hole is better screened. Satellites, multiplets and vibrations are left out.", "method": "Plane-wave PAW DFT in VASP 6.6.1, in r²SCAN, HSE06 and PBEsol, all on that one structure, with a cutoff of 450 eV, real-space projectors, Gaussian smearing of 0.05 eV, a shifted 2×2 mesh, and the Coulomb kernel cut off across the vacuum. The PAW files are Si_GW, H, Cl_GW, Ti_sv and I. Each energy is the difference of two self-consistent total energies, with and without the hole (ΔSCF). The hole is spherical and has no spin, and the rest of the core is frozen. The runs have no spin. The electron leaves the slab. Our own classical correction turns the thin slab, with a hole in every cell, into a thick solid with one hole. It treats the hole as a charge in a layered dielectric (after Komsa and Pasquarello, Phys. Rev. Lett. 110, 095505, 2013), whose permittivity is the slab's own answer to a field in r²SCAN. With a hole the bands' fillings are held, with few or no empty bands, so VASP's warnings of too few bands and of their order are expected. The energy is minimised until a step gains under 3 meV, or for at most 16 steps (twice, if those still gain over 30), in PBEsol from the ground state's orbitals, and then in each other functional from the last one's. That aims at the state which grows out of the ground state, though where the hole pulls an empty level down, electrons can drift into it. HSE06 took one point of that mesh, plus r²SCAN's change from there to the whole mesh. Charges are Bader's, from critic2, and count the hole's own. They're only a rough guide to a shift, since a hole makes its atom's basin swell, and the border between two atoms of one element moves easily. So a species' gain of Bader electrons overstates what the hole draws from the slab, most of all where its atom is bonded to the surface. A bond here is a distance within about 0.4 Å of the sum of two covalent radii.", "scale": "The calculation gives only differences, so each functional is made to match one measured line of each element, which no shift depends on: Ti 2p3/2 at 453.8 eV from the Fermi level in titanium (as given by the X-Ray Data Booklet), with HSE06 made to match r²SCAN on TiCl4 gas instead; I 3d5/2 at 627.56 eV in HI gas (as given by Beach, 1985); Si 2p3/2 at 107.1 eV in SiH4 gas (our estimate from the 107.3 eV that Ozaki et al., 2016 give for Si 2p, which we take for the doublet's centre); Cl 2p3/2 at 207.39 eV in HCl gas (as given by Beach, 1985). ", "known_errors": "Our lab check was on bare and ended faces of Si, Ge, diamond and SiC, small organic molecules on Si and Ge, and bare III–V faces. r²SCAN missed 31 measured shifts between two lines of one element in one sample by 0.12 eV on average, or 25% of their mean size (HSE06 by 0.12 eV and PBEsol by 0.14 eV), and by 0.6 at most, and had the right sign in 24 of the 25 of 0.2 eV or more. It missed 6 distances between lines of unlike elements by 0.17 eV on average, or 0.06% (HSE06 by 0.16 eV and PBEsol by 0.24 eV), and by 0.3 at most. In a change of those from one species or surface to another it missed by 0.23 eV, or 25% of the changes' mean size. That met our own marks. It had no case like this one, with such a species on this sort of substrate, so these values' errors may be larger. A transition metal's own line in a compound is less sure: r²SCAN missed 6 measured shifts of Ti, Cr, Fe and Co between gases by 0.45 eV on average, or 18% (HSE06 by 0.30 eV). The scale of Ti is set in a metallic crystal, and carries over to other materials less well. On such scales r²SCAN's binding energies of gases were off from measurements by -0.1 to +0.1 eV for Sn, -1.2 to -0.3 eV for Ti, -1.1 to -0.3 eV for Cr, +0.3 to +0.4 eV for Fe and +0.2 to +0.9 eV for Co (at most 0.3%), and no other element was tested. A distance between such a line and another element's has that error too, and shifts between like compounds should be surer. On the molecules by which we chose the PAW files, r²SCAN's shifts differed on average from those of all-electron PySCF, whose whole core relaxes, by 0.09 eV for Ti (3%; 3 molecules; 0.10 eV in the final-state part alone), 0.05 eV for I (1%; 3 molecules; 0.32 eV in the final-state part alone), 0.18 eV for Si (7%; 6 molecules; 0.11 eV in the final-state part alone) and 0.09 eV for Cl (3%; 7 molecules; 0.03 eV in the final-state part alone). In tests on a few insulators and semiconductors, a line moved by 0.03 eV on average and 0.16 at most with the holes twice as far apart, at the same coverage (21 holes, in PBEsol); by 0.03 eV on average and 0.10 at most with a thicker slab (9 holes, in PBEsol); by 0.01 eV on average and 0.08 at most with a finer k-mesh (15 holes, in PBEsol); by 0.03 eV on average and 0.13 at most with a cutoff of 600 eV and exact projectors (9 holes, in r²SCAN). No shift of a surface species from a free molecule was checked against measurements, and such a one also has the error of the face's vacuum level. The lines are for this coverage, and include the field of the species in the other cells. In three PBEsol tests outside metals, a quarter of the coverage moved a line by 0.14 to 0.37 eV, or 14 to 27% of the species' change to the vacuum level. A line also depends on its structure: bonds 0.02 Å shorter moved one molecule's Hf 4f by 0.22 eV.", "substrate": {"about": "Its own lines are of a hole on one atom near the clean slab's middle, which is only 6 Å under its outermost atoms, moved by their initial-state shifts to the mean of that element's atoms there.", "binding_energy_eV": {"Si 2p3/2": {"r²SCAN": 104.93, "HSE06": 105.07, "PBEsol": 105.01}}, "standard_deviation_of_those_atoms'_levels_in_r²SCAN_eV": {"Si": 0.14}, "electronic_permittivity_in_the_slab's_middle_in_r²SCAN": 11.5, "change_of_the_vacuum_level_from_the_clean_face's_in_r²SCAN_eV": -0.15}, "lines": [{"line": "Ti 2p3/2", "atom": "Ti1", "which_is": "Ti in I3Ti, bonded to 3 I, and to Cl of the surface", "atoms_like_it_with_itself": 1, "bond_lengths_ang": {"I": [2.54, 2.54, 2.55], "surface Cl": [2.18]}, "height_over_the_clean_face's_outermost_heavy_atom_ang": 3.9, "rerun": "So r²SCAN and HSE06 were run again from r²SCAN's own ground state, which stops sooner, with less of that transfer, and those are the values here. Where a transfer is real, the first value may be the better one. PBEsol's correction for the images takes the new dipole too. At first r²SCAN gave 462.20 eV.", "doubt": "Its energy was slow to settle, probably as electrons drifted into a level that the hole pulls down. So every functional's value may include some or all of that transfer, and a measured line may be split, or lie higher. ", "binding_energy_eV": {"r²SCAN": 462.49, "HSE06": 462.44, "PBEsol": 462.1}, "shifts": [{"from": "free TiI4's Ti bonded to 4 I", "eV": {"r²SCAN": -0.65, "HSE06": -0.63, "PBEsol": -0.72}, "initial-state_part_in_r²SCAN_eV": 0.29, "final-state_part_in_r²SCAN_eV": -0.94}], "in_r²SCAN": {"bader_charge_without_and_with_the_hole_e": [1.71, 1.37], "species'_gain_of_bader_electrons_with_the_hole": 0.37, "correction_for_the_hole's_images_already_included_eV": 3.67}}, {"line": "I 3d5/2", "atom": "I2", "which_is": "I, bonded to Si of the surface", "atoms_like_it_with_itself": 1, "bond_lengths_ang": {"surface Si": [2.45]}, "height_over_the_clean_face's_outermost_heavy_atom_ang": 0.4, "binding_energy_eV": {"r²SCAN": 625.0, "HSE06": 625.03, "PBEsol": 624.95}, "shifts": [{"from": "free TiI4's I bonded to Ti", "eV": {"r²SCAN": -1.14, "HSE06": -1.17, "PBEsol": -1.23}, "initial-state_part_in_r²SCAN_eV": 0.19, "final-state_part_in_r²SCAN_eV": -1.33}], "in_r²SCAN": {"bader_charge_without_and_with_the_hole_e": [-0.47, 0.1], "species'_gain_of_bader_electrons_with_the_hole": 0.33, "correction_for_the_hole's_images_already_included_eV": 3.07}}, {"line": "I 3d5/2", "atom": "I3", "which_is": "I in I3Ti, bonded to Ti", "atoms_like_it_with_itself": 3, "bond_lengths_ang": {"Ti": [2.54]}, "height_over_the_clean_face's_outermost_heavy_atom_ang": 6.4, "doubt": "Its energy was slow to settle, probably as electrons drifted into a level that the hole pulls down. So every functional's value may include some or all of that transfer, and a measured line may be split, or lie higher. ", "binding_energy_eV": {"r²SCAN": 625.42, "HSE06": 625.5, "PBEsol": 625.42}, "shifts": [{"from": "free TiI4's I bonded to Ti", "eV": {"r²SCAN": -0.73, "HSE06": -0.7, "PBEsol": -0.75}, "initial-state_part_in_r²SCAN_eV": 0.17, "final-state_part_in_r²SCAN_eV": -0.9}], "in_r²SCAN": {"bader_charge_without_and_with_the_hole_e": [-0.4, 0.18], "species'_gain_of_bader_electrons_with_the_hole": 0.22, "correction_for_the_hole's_images_already_included_eV": 3.83}}, {"line": "Si 2p3/2", "atom": "Si4", "which_is": "surface Si bonded to 3 Si, and to I of the species", "atoms_like_it_with_itself": 1, "bond_lengths_ang": {"Si": [2.36, 2.36, 2.42], "species I": [2.45]}, "height_over_the_clean_face's_outermost_heavy_atom_ang": -1.9, "binding_energy_eV": {"r²SCAN": 105.54, "HSE06": 105.7, "PBEsol": 105.56}, "shifts": [{"from": "the substrate's own line", "eV": {"r²SCAN": 0.62, "HSE06": 0.63, "PBEsol": 0.55}, "initial-state_part_in_r²SCAN_eV": 0.51, "final-state_part_in_r²SCAN_eV": 0.11}], "in_r²SCAN": {"bader_charge_without_and_with_the_hole_e": [0.52, -0.94], "correction_for_the_hole's_images_already_included_eV": 2.94}}, {"line": "Cl 2p3/2", "atom": "Cl5", "which_is": "surface Cl bonded to Ti of the species", "atoms_like_it_with_itself": 1, "bond_lengths_ang": {"species Ti": [2.18]}, "height_over_the_clean_face's_outermost_heavy_atom_ang": 2.8, "binding_energy_eV": {"r²SCAN": 204.55, "HSE06": 204.61, "PBEsol": 204.52}, "in_r²SCAN": {"bader_charge_without_and_with_the_hole_e": [-0.52, 0.08], "correction_for_the_hole's_images_already_included_eV": 3.64}}], "agreement_of_the_functionals": {"shifts_whose_sign_they_agree_on": 4, "shifts_whose_sign_they_disagree_on": 0, "their_mean_span": "0.08 eV, or 10% of the shifts' mean size"}, "clean_face's_top_atoms'_binding_energies_in_r²SCAN_eV": ["Cl bonded to Si, 0.0 Å deep: 204.56", "Si bonded to Cl and 3 Si, 1.9 Å deep: 105.80", "Si bonded to 4 Si, 3.2 Å deep: 104.85"], "structure": {"about": "In Å, with z along the outward normal. The atoms with lines are numbered, and the rest of the species and the slab's nearest atoms follow.", "cell_ang": [[10.872, 0.0, 0.0], [0.0, 10.872, 0.0], [0.0, 0.0, 28.0]], "atoms": ["Ti1 0.00 0.00 0.00", "I2 -3.25 1.40 -3.49", "I3 0.23 0.48 2.49", "Si4 -3.81 1.96 -5.81", "Cl5 -0.12 1.88 -1.09", "I 2.02 -1.31 -0.80", "I -2.13 -1.34 -0.41", "Si -4.72 0.16 -7.02", "Si -2.01 2.87 -7.02", "Si -5.52 3.67 -5.83", "Si -6.01 1.44 -8.51", "Si -3.29 4.17 -8.51"]}, "run_times": ["the ground state of a slab in VASP, in PBEsol and then r²SCAN, with its answer to a field (85 atoms): 849 s on 16 vCPUs (AMD EPYC).", "the ground state of a slab in VASP, in PBEsol and then r²SCAN and then HSE06 (85 atoms): 846 s on 16 vCPUs (AMD EPYC).", "a core hole of a slab in VASP, in PBEsol and then r²SCAN, 5 runs (85 atoms): 275 to 604 s each on 16 vCPUs (AMD EPYC, Intel Xeon).", "a core hole of a slab in VASP, in PBEsol and then r²SCAN and then HSE06, 5 runs (85 atoms): 446 to 825 s each on 16 vCPUs (AMD EPYC).", "a core hole of a slab in VASP, in r²SCAN (85 atoms): 351 s on 16 vCPUs (AMD EPYC).", "a core hole of a slab in VASP, in r²SCAN and then HSE06 (85 atoms): 1,193 s on 16 vCPUs (AMD EPYC)."]}